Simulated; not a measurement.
{"formula": "Hf2CuGa2", "space_group": "C2/m", "property": "Bader charges", "method": {"name": "r²SCAN, with Bader's analysis of the density", "program": "our DFT code", "known_error": "In our tests on over 100 crystals, our DFT code's and VASP's mean charges of an element differed by 0.01 e in the median, and by about 0.3 e at most, in perchlorates, where our DFT code's match a calculation with all the electrons."}, "notes": ["Sites are numbered by element in the order of the structure's list, and are given only where an element's atoms differ by 0.05 e or more.", "A Bader charge is not an oxidation state: in a salt it's usually smaller, and in an alloy it also counts how the atoms share the space.", "Our own script averages the atoms' charges, and gives any maximum of the density on a bond between two like atoms of a non-metal or metalloid to those atoms.", "Electrons between the atoms, as in an electride, count as an atom's unless the density has a maximum there.", "The values leave out spin–orbit coupling."], "values": {"mean_charges_e": {"Hf": 1.41, "Cu": -0.8, "Ga": -1.01}, "charges_of_unlike_sites_e": {"Hf1": 1.48, "Hf2": 1.34, "Ga1": -0.64, "Ga2": -1.38}, "mean_basin_volumes_Å3": {"Hf": 15.7, "Cu": 15.6, "Ga": 18.8}}, "structure": {"cell": {"a": 9.878, "b": 4.043, "c": 9.51, "beta": 117.03}, "sites": [["Hf", "4i", 0.0009, 0, 0.3212], ["Hf", "4i", 0.1825, 0, 0.0959], ["Cu", "4i", 0.2785, 0, 0.6544], ["Ga", "4i", 0.3559, 0, 0.4349], ["Ga", "4i", 0.4751, 0, 0.1179]], "relaxed_in": "r²SCAN", "starting_structure": "a calculated one from the Alexandria database"}, "ground_state": {"method": "r²SCAN", "program": "our DFT code", "energy_above_hull_meV_per_atom": 14, "magnetic_order": "none"}, "run_times": {"this_property": ["Our DFT code, r²SCAN single point with Bader charges (10 atoms, 540 k-points): 28 s on 16 vCPUs (AMD EPYC)."]}}